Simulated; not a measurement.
{"formula": "BaRuVO6", "space_group": "P312", "property": "refractive index and optical absorption", "method": {"name": "r²SCAN by independent particles, moved to HSE06's gap, without excitons, local fields, phonons or spin–orbit coupling", "program": "dft", "known_error": "We have no test on magnets, and in our tests on 54 other crystals with direct gaps over 1.2 eV, it missed the refractive index measured below the gap by 3% on average."}, "notes": ["The onsets share the error of HSE06's gap. In our one test on a magnet of a 4d or 5d metal HSE06's gap was about 2 eV wider than the measured one, and in 44 magnetic insulators of 3d metals it missed by 0.7 eV on average.", "The remaining notes are on the crystal's structure and ground state.", "r²SCAN can choose the wrong magnetic order, or give one to a crystal that really has none."], "caution": "Some of these results are doubtful; see the notes after them.", "structure": {"cell": {"a": 5.124, "c": 5.697}, "sites": [["Ba", "1a", 0, 0, 0], ["Ru", "1d", "1/3", "2/3", 0.5], ["V", "1f", "2/3", "1/3", 0.5], ["O", "6l", 0.3969, 0.009, 0.312]], "relaxed_in": "r²SCAN", "starting_structure": "a calculated one from the Alexandria database"}, "values": {"refractive_index_at_long_wavelengths": 2.4, "electronic_permittivity": 5.78, "refractive_index_at_589_nm": 2.71, "refractive_index_at_589_nm_by_polarisation": {"across c": 2.9, "along c": 2.3}, "birefringence_at_long_wavelengths": 0.372, "birefringence_at_589_nm": 0.692, "abbe_number": null, "onset_of_direct_absorption_at_1_per_μm_eV": 2.32, "onset_above_band_gap_eV": 0.05, "onset_of_direct_absorption_at_10_per_μm_eV": 2.64, "direct_absorption_at_589_nm_per_μm": 0, "efficiency_of_an_ideal_solar_cell_0.5_μm_thick_by_direct_absorption_percent": 15.6}, "ground_state": {"method": "r²SCAN", "program": "dft", "energy_above_hull_meV_per_atom": 83, "magnetic_order": "antiferromagnetic"}, "notes_on_the_results": {"notes": ["Every transition is moved up by 1.20 eV, which makes the least direct gap 2.29 eV, as in HSE06. The band gap in HSE06 is 2.27 eV, and without phonons nothing is absorbed between the two.", "The transition across r²SCAN's least direct gap is forbidden or nearly so: its Kane energy 2|p|²/m is under 0.01 eV. No transition at that point up to 3.0 eV higher has a mean Kane energy of 1 eV.", "Some polarisation reaches 1 per μm at 2.30 eV, and at 2.39 eV all of them do, a spread of 0.09 eV. By axis, it is first reached at 2.31 eV across c and 2.34 eV along c.", "Up to 9 eV, the mean ε₂, smoothed by 0.1 eV, has peaks of 6.9 at 2.8 eV, 5.5 at 4.9 eV and 7.5 at 7.9 eV.", "The mean index rises by 0.5503 from 656 to 486 nm, for an Abbe number of 3.1, which doesn't count, since the crystal absorbs at or near those wavelengths.", "Sunlight (AM1.5G) offers 9.5 mA/cm² above the band gap of 2.27 eV, of which a film 500 nm thick on a mirror, with no reflection at its front, absorbs 8.6. With only the radiative loss of a perfect absorber with that gap, a film's efficiency would be 15.6%. That is as uncertain as the absorption near the edge.", "The shift exceeds the gap that it corrects, so the strength of the absorption near the edge is uncertain. Where that absorption is strong, the index is uncertain too, even at long wavelengths. In a magnet one shift for all transitions is crude, and those within an ion's own shell, which colour many such crystals, are missing. Its magnetic order, with its orbitals, has less symmetry than the given structure, and so adds to any difference between polarisations. Domains, or warmth, would average that part out.", "The order of its spins splits polarisations that the given structure makes alike, so the spread of the onsets is unsure, and the birefringence may owe something to that order.", "The remaining notes are on the crystal's structure and ground state.", "A non-collinear magnetic order, of which none was calculated, is likely to be lower.", "Without a U, the gap in r²SCAN of a compound with moments on an open d shell can be several times too narrow.", "The ground state leaves out spin–orbit coupling, which is strong on Ru, and can change or remove the moments, and with them the order and any gap."]}, "run_times": {"this_property": ["HSE06 single point with band energies (18 atoms, 32 k-points, bands at 7 k-points, spin-polarised): 62 s on 16 vCPUs (AMD EPYC).", "r²SCAN single point with independent-particle optics (18 atoms, 150 k-points, 75-point k-mesh for the optics, 161 bands, k·p interpolation between the k-points, spin-polarised): 72 s on 16 vCPUs (AMD EPYC).", "r²SCAN single point with independent-particle optics (18 atoms, 150 k-points, 1 k-point for the optics, 54 empty bands, spin-polarised): 42 s on 16 vCPUs (AMD EPYC).", "Together these used 47 vCPU-minutes."]}}